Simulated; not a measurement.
{"formula": "Fe2Ga2S5", "space_group": "P-3m1", "property": "electric field gradients and quadrupole couplings", "method": {"name": "r²SCAN+rVV10", "program": "dft", "known_error": "In our tests on 74 crystals, none a known magnet or with a U, 83 quadrupole couplings lay typically 10% from the measured ones, but small ones can be far off, and in four salts with nearly degenerate d orbitals Fe's Mössbauer splittings were mostly 1.6 to 3 times too large."}, "notes": ["The gradients are for atoms at rest. Vzz is the tensor's principal value of largest size. A coupling is the size of eQVzz/h, for the isotope's tabulated quadrupole moment Q (Stone, IAEA, INDC(NDS)-0833, 2021). A site's number counts its element's sites in the structure's order.", "The gradients are those of the magnetic state, whose order, uneven filling of the orbitals or slight distortion can give a site a gradient or an asymmetry that the structure's symmetry forbids. Where it makes a site's atoms differ, the largest is given. An NQR line leaves out the hyperfine field of that order, which would split it.", "The remaining notes are on the crystal's structure and ground state.", "r²SCAN's large moments can open a gap in a chalcogenide or pnictide of Fe, Co or Ni that is really a metal, as FeSe is, though a real gap may also be over twice as wide.", "r²SCAN+rVV10 can choose the wrong magnetic order, or give one to a crystal that really has none."], "caution": "The crystal's structure or ground state is in some doubt; see the notes after the results.", "values": {"sites": {"Fe": {"Vzz_1e21_V_per_m2": -14.3, "asymmetry": 0.39}, "Ga": {"Vzz_1e21_V_per_m2": -6.23, "asymmetry": 0.03, "Vzz_axis": "along c (towards a neighbouring S)", "isotope": "69Ga", "quadrupole_coupling_size_MHz": 25.8, "highest_NQR_line_MHz": 12.9}, "S1": {"Vzz_1e21_V_per_m2": -1.19, "asymmetry": 0.11, "isotope": "33S", "quadrupole_coupling_size_MHz": 2.0, "highest_NQR_line_MHz": 1.0}, "S2": {"Vzz_1e21_V_per_m2": -7.27, "asymmetry": 0.06, "isotope": "33S", "quadrupole_coupling_size_MHz": 12.2, "highest_NQR_line_MHz": 6.11}, "S3": {"Vzz_1e21_V_per_m2": 11.4, "asymmetry": 0.01, "isotope": "33S", "quadrupole_coupling_size_MHz": 19.1, "highest_NQR_line_MHz": 9.56}}}, "structure": {"cell": {"a": 3.625, "c": 14.944}, "sites": [["Fe", "2d", "1/3", "2/3", 0.0948], ["Ga", "2d", "1/3", "2/3", 0.6747], ["S", "1a", 0, 0, 0], ["S", "2d", "1/3", "2/3", 0.3935], ["S", "2d", "1/3", "2/3", 0.822]], "relaxed_in": "r²SCAN+rVV10", "starting_structure": "a calculated one from the Materials Project"}, "ground_state": {"method": "r²SCAN+rVV10", "program": "dft", "energy_above_hull_meV_per_atom": 51, "magnetic_order": "antiferromagnetic", "kind_of_order_is_decided_in_this_method": false}, "notes_on_the_results": {"notes": ["By Löwdin's projections, Ga's p orbital along the axis of Vzz holds 0.59 electrons, and the two across it 0.54 each on average. These counts move charge from anions to cations, so they compare only between sites with like neighbours, and to about 0.03 electron. In our tests an imbalance of under 0.2 electron followed the gradient poorly.", "The remaining notes are on the crystal's structure and ground state.", "Another structure of this formula, one from the Materials Project in space group P6_3/mmc, lies 10 meV per atom below the crystal.", "The magnetic order is in doubt, since the runs that ranked the orders may have filled the orbitals differently.", "In its magnetic order, a distortion strains the crystal by up to 0.7% and shifts atoms by up to 0.04 Å, which is averaged out in the structure that is given."]}, "run_times": {"this_property": ["r²SCAN+rVV10 single point with electric field gradients, 3 runs (18 atoms, 144 k-points, spin-polarised): 26 to 58 s each on 16 vCPUs (AMD EPYC), summing to 2.2 min.", "r²SCAN+rVV10 single point (18 atoms, 144 k-points, spin-polarised): 45 s on 16 vCPUs (AMD EPYC).", "Together these used 48 vCPU-minutes."]}}